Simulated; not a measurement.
{"material": "amorphous Si₁₅Ge₅Te₄₅Se₃₅", "nominal_atomic_percent": {"Ge": 5.0, "Se": 35.0, "Si": 15.0, "Te": 45.0}, "how_its_cells_were_made": "A learned potential (a NEP) cooled 6 melts of about 100 atoms (starting temperature 1200 K) at 0.7 K/ps, under 0.3 GPa, and another, PET-MAD, annealed them. VASP, in r²SCAN+rVV10 without spin, then relaxed each glass's atoms and volume at 0 K. The melts were cooled under a load, which was chosen to bring six trial glasses near their measured densities. So fast a quench leaves more disorder than a real glass has, and the composition may really crystallise or unmix.", "caution": "Some of these results are doubtful; see the notes after them.", "cell": "Number 5 of 6. One cell's values scatter about the glass's.", "atoms_in_the_cell": {"Ge": 5, "Se": 35, "Si": 15, "Te": 45}, "structure": {"method": "A learned potential's quench, last relaxed in r²SCAN+rVV10 by our DFT code.", "cubic_cell_side_angstrom": 14.96, "positions_angstrom": {"Ge": [[7.62, 14.52, 12.03], [10.65, 13.95, 9.88], [3.61, 6.56, 9.09], [13.34, 13.1, 12.4], [3.16, 13.48, 11.83]], "Se": [[0.84, 4.14, 14.19], [2.33, 0.75, 12.11], [4.4, 5.04, 0.04], [1.88, 5.15, 8.24], [4.06, 12.72, 13.93], [9.13, 9.38, 13.59], [5.65, 6.38, 7.82], [7.72, 3.28, 0.61], [3.28, 2.54, 5.8], [5.31, 9.31, 13.14], [1.2, 7.44, 12.48], [7.92, 4.53, 10.08], [13.26, 3.82, 7.04], [1.35, 1.54, 8.79], [13.72, 4.76, 11.29], [2.07, 4.85, 2.68], [7.57, 7.98, 5.03], [12.88, 6.6, 14.18], [4.63, 2.68, 9.34], [7.31, 0.03, 1.81], [9.49, 9.81, 2.38], [6.58, 8.16, 1.34], [7.39, 6.18, 13.35], [7.28, 3.09, 4.35], [9.34, 0.04, 13.67], [10.57, 7.0, 11.26], [4.49, 14.08, 9.92], [7.04, 11.84, 0.5], [4.42, 1.99, 2.22], [7.54, 8.34, 10.3], [3.27, 13.33, 5.47], [4.6, 6.02, 11.21], [10.35, 3.89, 12.85], [13.07, 11.25, 5.1], [7.06, 12.19, 11.64]], "Si": [[5.93, 11.51, 13.48], [6.69, 2.16, 2.34], [3.21, 1.02, 10.01], [7.65, 1.12, 14.75], [9.0, 5.44, 11.87], [7.34, 8.35, 12.59], [14.74, 5.83, 13.04], [2.2, 5.5, 0.45], [4.21, 4.25, 2.17], [4.11, 11.4, 4.56], [11.9, 5.55, 12.42], [8.03, 9.78, 0.61], [2.85, 3.08, 7.97], [8.29, 7.9, 2.84], [6.47, 6.31, 9.95]], "Te": [[12.51, 10.64, 0.52], [14.45, 13.71, 10.11], [14.27, 9.59, 3.61], [14.15, 9.68, 9.03], [6.57, 11.96, 4.33], [11.9, 7.17, 3.03], [10.76, 1.71, 2.05], [12.7, 3.34, 1.06], [13.38, 4.81, 3.37], [10.94, 12.78, 1.05], [8.82, 0.26, 4.91], [0.82, 13.56, 2.37], [13.35, 0.29, 13.94], [9.6, 5.82, 2.27], [11.19, 8.61, 6.45], [9.83, 6.14, 6.84], [1.66, 7.95, 0.19], [0.92, 14.76, 14.82], [6.76, 12.76, 6.97], [2.94, 8.06, 2.97], [11.31, 10.1, 8.95], [8.73, 10.06, 5.98], [0.76, 1.89, 5.41], [1.54, 12.45, 7.11], [14.45, 13.43, 5.57], [11.07, 12.74, 7.58], [8.36, 0.24, 9.66], [11.97, 2.71, 5.1], [4.41, 10.6, 8.38], [6.39, 0.47, 6.17], [12.42, 0.83, 10.04], [5.84, 1.12, 13.04], [10.63, 0.78, 6.97], [14.58, 11.14, 13.54], [11.93, 14.39, 3.1], [13.91, 7.3, 7.63], [10.92, 12.21, 11.82], [11.35, 4.69, 8.51], [0.68, 1.37, 2.75], [5.85, 5.27, 3.79], [1.51, 11.67, 11.08], [0.59, 7.76, 5.33], [3.27, 10.74, 2.28], [2.52, 8.9, 9.55], [3.93, 9.34, 5.95]]}}, "density": {"method": "The volume that VASP's r²SCAN+rVV10 gave after the learned potential's quench.", "known_error": "It was about 4% under the measured density in 32 chalcogenide glasses and films.", "g_per_cm3": 4.61}, "thermal_conductivity": {"method": "Calculated by the harmonic theory of Allen and Feldman, in r²SCAN+rVV10 without spin, by our plane-wave PAW DFT code. That relaxed the cell's atoms again at its volume, to 0.003 eV/Å, and found its force constants by perturbation theory, at 300 eV and Γ. They were interpolated to 4×4×4 wavevectors, with the long-ranged forces of the Born charges. A mode's diffusivity sums its couplings to the others by the heat flux, and we gave that sum's delta function a Gaussian's standard deviation of 0.34 meV, which is four spacings of the lower half of the modes. The modes have Bose–Einstein statistics, and the structure is frozen at every temperature. Anharmonicity, the long free paths of sound waves, any electrons' heat and a film's interfaces are left out.", "known_error": "It usually reads low, and it failed its check on changes. For about 35 chalcogenide glasses and films at room temperature, it gave a median of about 0.75 of the measured value, and 0.6 to 1.15 for eight in ten. Most bulk selenides read about 0.7, as did Ge₂Sb₂Te₅, the best-measured film, while one laboratory's films and two Te-rich glasses mostly read high. It followed the changes among bulk Ge–Ga–Se glasses, but among like tellurides it did worse than assuming none. Other temperatures are unchecked, and many such glasses soften or crystallise below 600 K.", "cautions": ["Some of these results are doubtful; see the notes after them."], "at_300_k_w_per_m_k": 0.125, "along_x_y_and_z_at_300_k_w_per_m_k": [0.138, 0.119, 0.117], "by_temperature_w_per_m_k": {"100 K": 0.114, "150 K": 0.12, "200 K": 0.122, "250 K": 0.124, "300 K": 0.125, "400 K": 0.126, "500 K": 0.126, "600 K": 0.126}, "notes_on_the_results": {"cautions": ["In this cell, some interpolated modes away from Γ are imaginary, and are left out."]}}, "dielectric_response": {"method": "Perturbation theory in r²SCAN+rVV10 by our DFT code, on one shifted k-point, with the ions' part from the harmonic modes at Γ. One soft mode can dominate that part in a cell.", "known_error": "These weren't checked against measurements, and defect levels in a quenched cell's gap can inflate them. In 99 chalcogenide cells the electronic constant was a median 6% above that of a method in VASP, and the static one 9%. In this cell, the program warned that the k-points may be too few for this response.", "electronic_dielectric_constant": 9.63, "static_dielectric_constant": 18.4, "mean_born_charges_e": {"Ge": 2.3, "Se": -1.33, "Si": 2.41, "Te": -0.03}}, "notes_on_the_results": {"caution": ["Some or all of this glass's cells have partly unmixed, into domains about as wide as a cell. So the values can depend on the cell's size, and needn't be a uniform glass's. "]}, "run_times": ["r²SCAN+rVV10 relaxation, perturbation theory with a field and Allen–Feldman sums in our DFT code (100 atoms): 1,161 s on 16 vCPUs (AMD EPYC)."]}